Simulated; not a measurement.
{"formula": "Na3Mg2RhO6", "space_group": "C2/m", "property": "orbital make-up of the electronic states", "method": {"name": "r²SCAN, with Löwdin's projections of the states", "program": "our DFT code", "known_error": "In our tests on 61 crystals, our DFT code and VASP agreed within 0.05 eV on a centre and 1 point on a share nine times in ten, but another choice of orbitals often changes a share by 10 to 60% of itself, and typically moves a centre by 0.1 eV, or by 0.3 for an early metal's d and 0.7 for a metal's p."}, "notes": ["Our DFT code projects the states on free atoms' orbitals, made orthogonal by Löwdin's method, and our own script averages over energy, so counts and shares are approximate.", "A shell's centre is the mean energy of the middle 80% of its filled states, over all its element's atoms, and its marks are the means around their 10% and 90% points. Its count includes its share of the bonds, so a formally empty shell has one too.", "What a shell has below the lowest energy that is counted, as in the 2s bands of N, O and F, is left out, so its count can be short.", "Energies are from the valence-band top, and states are counted down to −12 eV. A shell may have gaps between its marks, so its centre is a mean and needn't be a level. Weight in a distant band can pull a mark far out, and the centre too.", "The shares of the highest filled and the lowest empty state are means over any states that are degenerate with them. Those within 0.3 eV can differ, since a flatter band nearby can outweigh that state.", "The rest of the states lies in shells that aren't named, such as most elements' outer s, or in no orbital, as between the atoms. Most metals' empty p shells aren't projected on, so their neighbours' counts and shares take in part of that weight.", "The remaining notes are on the crystal's structure and ground state.", "r²SCAN can choose the wrong magnetic order, or give one to a crystal that really has none."], "caution": "The crystal's structure or ground state is in some doubt; see the notes after the results.", "values": {"filled_shells": {"Rh 4d": {"electrons_per_atom": 6.7, "centre_eV": -4.18, "lower_mark_eV": -5.9, "upper_mark_eV": -0.5}, "O 2p": {"electrons_per_atom": 5.2, "centre_eV": -2.69, "lower_mark_eV": -5.2, "upper_mark_eV": -1.2}}, "shares_within_0.3_eV_of_the_valence_band_top_percent": {"Rh 4d": 52, "O 2p": 43, "the rest": 5}, "shares_within_0.3_eV_of_the_conduction_band_bottom_percent": {"Rh 4d": 52, "O 2p": 44, "the rest": 4}, "shares_of_the_highest_filled_state_percent": {"O 2p": 51, "Rh 4d": 45, "the rest": 4}, "shares_of_the_lowest_empty_state_percent": {"Rh 4d": 59, "O 2p": 36, "the rest": 5}}, "structure": {"cell": {"a": 5.24, "b": 9.146, "c": 5.587, "beta": 108.26}, "sites": [["Na", "2a", 0, 0, 0], ["Na", "4g", 0, 0.3303, 0], ["Mg", "4h", 0, 0.1686, 0.5], ["Rh", "2d", 0, 0.5, 0.5], ["O", "4i", 0.254, 0, 0.7], ["O", "8j", 0.2276, 0.3401, 0.7051]], "relaxed_in": "r²SCAN", "starting_structure": "a calculated one from the Alexandria database"}, "ground_state": {"method": "r²SCAN", "program": "our DFT code", "energy_above_hull_meV_per_atom": 0, "magnetic_order": "antiferromagnetic", "kind_of_order_is_decided_in_this_method": false}, "notes_on_the_results": {"notes": ["The remaining notes are on the crystal's structure and ground state.", "The magnetic order is undecided, since the lowest states are too close to rank with confidence.", "Without a U, the gap in r²SCAN of a compound with moments on an open d shell can be several times too narrow.", "The ground state leaves out spin–orbit coupling, which is strong on Rh, and can change or remove the moments, and with them the order and any gap."]}, "run_times": {"this_property": ["Our DFT code, r²SCAN single point with density of states (24 atoms, 256 k-points, 864-point k-mesh for the density of states, spin-polarised): 92 s on 16 vCPUs (Intel Xeon)."]}}